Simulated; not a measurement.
{"step": "Ge–H + H on an anion → bare Ge + H₂, in a cell of charge +1", "site": "a dangling bond on Ge, backed by two Ge and one O", "place": "0.9 Å into the Ge from interface 1, Ge(001) under GeO₂", "stack": "GeO₂ on Ge(001)", "series": ["H that takes the H off one passivated site (at H99, a dangling bond on Ge, backed by two Ge and one O) in a stack of GeO₂ on Ge(001), by that H", "the step X–H + H on an anion → bare X + H₂, in a cell of charge +1 (X is the site's own atom), at the dangling bonds in a stack of GeO₂ on Ge(001)"], "model": "The clean cell has 193 atoms and is 11.4 × 11.4 Å in the plane. It repeats 18 Å of Ge and 11 Å of amorphous GeO₂, with no vacuum. In the plane the Ge has r²SCAN's lattice constant (a = 5.677 Å). The film is one small, fully bonded network of about 3.6 g/cm³, which stands in for the glass. The channel's atoms with one, two and three bonds to O number 4, 4 and 0 at interface 1, and 1, 4 and 3 at interface 2. The cell is one of 48 networks that were annealed by switching bonds under a model of springs, with six H atoms on chosen sorts of site. The learned potential PET-MAD relaxed the lowest, and r²SCAN chose among eight for a low energy, a clean gap, a small field in the channel and a usual density. The cell was aged until 47 anneals and pushes with PET-MAD proposed nothing that r²SCAN put 0.01 eV lower. r²SCAN then relaxed its atoms and its period. A real interface has many local structures, and this is only one.", "method": "Plane-wave PAW DFT in our DFT code, with waves that fade out about a cutoff of 510 eV and end at 561, the one k-point (¼, ¼, ¼) and 0.01 eV of Gaussian smearing. A model of springs sketched routes for this step, with its possible partners and the sides from which they meet. A learned potential followed those, and proposed 4 routes. The meta-GGA r²SCAN took a single point at each one's top, and relaxed the ends of each, with all atoms free in a fixed lattice. It ran a climbing-image nudged elastic band of five inner images on 3 of them, and the one with about the lowest top is given, with a preference for the named bonds and for low ends. The screened hybrid HSE06 then relaxed that route's ends and band again. The values in the double range-separated hybrid HISS are single points on HSE06's structures. A charge's periodic images are removed by this study's own solution of Komsa and Pasquarello's model for layered dielectrics. A band edge is the bulk's in the same functional, lined up by the potential in its layer. Every functional's start, top and end were solved with a search for lower electronic states. This is one step at one site of one model, and another mechanism can be lower. The energies have no vibrations, tunnelling or temperature.", "known_errors": "Against 10 measured activation energies of H₂'s reaction with dangling bonds and of the H's loss, with zero-point terms, HSE06 was 0.35 eV off on average (16% of their size). That missed our marks, but beat predicting no change between like cases. The others' mean misses were: HISS 0.36 eV (17%), r²SCAN 0.39 eV (18%). At the Si and Ge of a channel, its barriers counted from H₂ in the gas were on average 0.33 eV too low (21%), and its energies to free an H atom 0.48 eV too high (18%). Some of the measured barriers count from H₂ dissolved in the oxide, which could move that first error by 0.1 eV (6%) either way. Those are all in Si, SiGe, SiC or SiO₂, and no other material's, passivant's or step's energy was checked. This stack's HSE06 barrier for holes from Ge into amorphous GeO₂, as a mean over its interfaces, is 0.64 eV (16%) under the median of 3 laboratories' measurements, which span 0.9 eV. In 162 cases drawn at random, a wider search from another seed found a top over 0.1 eV lower in r²SCAN for 11, by up to 1.05 eV (65% of its barrier). In 124 cases, VASP's r²SCAN barrier on the same structures differed by 0.01 eV on average (0.9%). A site alone was relaxed once from the clean stack's structure, with no search for lower forms. ", "notes": ["In r²SCAN another route's start, with the reactants placed otherwise, lies 0.54 eV under this one's, so the barrier from there is that much higher.", "The two paths differ in whether Ge92–O145 changes, so some of the functionals' spread may come from that."], "conventions": "The reaction energy is the end's less the start's. Each is this route's own local minimum, with the reactants or the products side by side, and their lowest form can lie well under it. Atoms keep their numbers in the clean stack, but for added ones and the site's own H, which follow those, and z runs across the layers. Each near atom is given in one periodic image, so a bond may cross the cell's edge. An IAO charge is an atom's charge in our DFT code's intrinsic atomic orbitals. This thin cell's gap is wider than the bulk's, so it can hold a carrier on atoms that it would leave in a thick layer.", "bonds_in_HSE06": {"broken": ["Ge91–H194", "O145–H195"], "formed": ["H194–H195"]}, "barrier_eV": {"HSE06": 0.89, "HISS": 1.02, "r²SCAN": 0.82}, "reverse_barrier_eV": {"HSE06": 0.12, "HISS": 0.17, "r²SCAN": 0.12}, "reaction_energy_eV": {"HSE06": 0.77, "HISS": 0.85, "r²SCAN": 0.7}, "eV over the neutral dangling bond alone, H₂ in the gas and a hole at the valence edge of Ge": {"start": {"HSE06": -0.51, "HISS": -0.78, "r²SCAN": -0.26}, "top": {"HSE06": 0.38, "HISS": 0.23, "r²SCAN": 0.56}, "end": {"HSE06": 0.26, "HISS": 0.07, "r²SCAN": 0.44}}, "agreement_of_the_functionals": {"spread_of_the_barrier": "0.20 eV, or 22% of HSE06's barrier", "all_give_the_reaction_energy_one_sign": true}, "paths": {"HSE06": {"distance_along_it_angstrom": [0.0, 0.51, 1.14, 1.81, 2.37, 2.85, 3.41], "uncorrected_energy_eV": [0.0, 0.02, 0.07, 0.24, 0.91, 0.83, 0.8], "lengths_angstrom": {"Ge91–H194": [1.51, 1.52, 1.53, 1.56, 1.83, 2.06, 2.22], "O145–H195": [0.97, 0.97, 0.97, 1.0, 1.52, 1.9, 2.09], "H194–H195": [2.39, 2.08, 1.62, 1.32, 0.84, 0.77, 0.76]}}, "r²SCAN": {"distance_along_it_angstrom": [0.0, 0.54, 1.19, 1.83, 2.41, 3.06, 3.62], "uncorrected_energy_eV": [0.0, 0.02, 0.08, 0.23, 0.83, 0.74, 0.73], "lengths_angstrom": {"Ge91–H194": [1.51, 1.52, 1.54, 1.56, 1.85, 2.18, 2.28], "Ge92–O145": [2.31, 2.21, 2.14, 2.08, 1.89, 1.84, 1.84], "O145–H195": [0.97, 0.97, 0.98, 1.01, 1.56, 2.0, 2.12], "H194–H195": [2.39, 2.1, 1.61, 1.31, 0.83, 0.77, 0.76]}}}, "hydrogen's_vibrations_in_r²SCAN": {"moving_atoms_with_all_others_held": ["H194", "H195"], "harmonic_modes_per_cm": {"start": [334, 578, 673, 1000, 2200, 3578], "top": ["417i", 380, 776, 1006, 1183, 2969], "end": [254, 423, 442, 527, 664, 4099]}, "zero_point_energy_to_add_eV": {"barrier": {"H": -0.127, "D": -0.09}, "reverse_barrier": {"H": -0.006, "D": -0.004}, "reaction_energy": {"H": -0.121, "D": -0.086}}}, "rates": {"about": "Estimates as (kT/h) exp(−barrier/kT), with any zero-point term above, and with no entropy or tunnelling. They are for atoms that already lie as at that end, so the supply of a reactant isn't in them. A barrier under 0.15 eV has none, nor has a path with no top between its ends, or an end that is held or that lies over a dip. The isotope ratio is from the harmonic partition functions of the modes above. An error of 0.1 eV is a factor of 18 at 125 °C, and of 6 at 400 °C.", "forward at 125 °C": {"log10_per_second": {"HSE06": 3.3, "HISS": 1.6, "r²SCAN": 4.1}, "spread_in_decades": 2.5, "rate_over_that_with_D_for_every_moving_H": 3.4}, "forward at 400 °C": {"log10_per_second": {"HSE06": 7.4, "HISS": 6.5, "r²SCAN": 8.0}, "spread_in_decades": 1.5, "rate_over_that_with_D_for_every_moving_H": 2.2}, "reverse at 125 °C": {"log10_per_second": {"HISS": 10.8}, "rate_over_that_with_D_for_every_moving_H": 1.7}, "reverse at 400 °C": {"log10_per_second": {"HISS": 11.9}, "rate_over_that_with_D_for_every_moving_H": 1.7}}, "electrons_in_HSE06": {"gap of Ge, eV": 0.67, "start": {"iao_charges": {"H194": -0.07, "H195": 0.43, "Ge91": 0.6, "O145": -0.73}, "localised orbitals over the valence edge of Ge": [{"eV": 0.42, "spin": "both", "filling": 0.0, "largest_shares": {"Ge92": 0.29, "O145": 0.07, "Ge83": 0.05, "Ge84": 0.05}}]}, "top": {"iao_charges": {"H194": -0.02, "H195": 0.18, "Ge91": 0.72, "O145": -0.78}}, "end": {"iao_charges": {"H194": 0.08, "H195": 0.03, "Ge91": 0.76, "O145": -0.81}, "localised orbitals over the valence edge of Ge": [{"eV": 0.76, "spin": "both", "filling": 0.0, "largest_shares": {"Ge91": 0.21, "Ge88": 0.06, "Ge81": 0.05, "H195": 0.05}}]}}, "ends_in_HSE06": {"start": [{"atom": "H194", "bonds_angstrom": {"Ge91": 1.515}}, {"atom": "H195", "bonds_angstrom": {"O145": 0.967}}, {"atom": "Ge91", "bonds_angstrom": {"H194": 1.515, "O165": 1.764, "Ge81": 2.425, "Ge88": 2.444}, "bond_angles_degrees": [103.3, 105.8, 108.1, 110.7, 111.3, 116.9]}, {"atom": "O145", "bonds_angstrom": {"H195": 0.967, "Ge126": 1.827, "Ge92": 2.26}, "bond_angles_degrees": [115.6, 115.7, 128.1]}], "end": [{"atom": "H194", "bonds_angstrom": {"H195": 0.764}}, {"atom": "H195", "bonds_angstrom": {"H194": 0.764}}, {"atom": "Ge91", "bonds_angstrom": {"O165": 1.729, "Ge81": 2.427, "Ge88": 2.439}, "bond_angles_degrees": [109.5, 112.0, 122.2]}, {"atom": "O145", "bonds_angstrom": {"Ge126": 1.771, "Ge92": 1.835}, "bond_angles_degrees": [126.6]}]}, "near_atoms_in_HSE06_angstrom": {"start": {"H195": [1.45, 0.46, 0.92], "H194": [-0.58, -0.35, -0.06], "O145": [1.02, 1.29, 0.67], "Ge91": [-1.19, -0.81, -1.37], "Ge126": [-0.28, 1.88, 1.82], "O156": [-1.84, 1.3, 1.29], "Ge92": [1.92, 2.38, -1.09], "O165": [-2.41, -1.97, -0.86], "O148": [-0.1, -2.36, 2.18], "Ge81": [0.44, -1.98, -2.73], "O147": [0.05, 1.55, 3.48], "Ge88": [-2.36, 0.88, -2.69], "O170": [3.25, -1.76, -0.7], "O158": [1.37, -3.65, 0.17], "O141": [-0.1, 3.55, 1.43], "O144": [2.61, -1.88, 2.04], "Ge115": [1.41, -3.14, 1.84], "O187": [-2.94, -2.03, 2.04], "Ge84": [3.15, 0.9, -2.67], "Ge117": [-1.57, -2.2, 3.11], "O137": [-1.54, -0.69, 3.91], "Ge94": [-3.56, -3.19, -1.38], "Ge97": [3.57, 3.68, 0.21], "O167": [4.38, 0.06, 2.67], "O183": [4.34, 2.66, 1.43], "Ge73": [-0.97, -3.4, -4.13], "Ge80": [-3.87, -0.49, -4.06]}, "top, those over 0.1 Å from the start": {"H195": [0.0, 0.0, 0.0], "H194": [-0.45, -0.71, 0.04], "O145": [0.77, 1.27, 0.33], "Ge91": [-1.23, -0.86, -1.6], "Ge126": [-0.28, 1.89, 1.65], "O156": [-1.89, 1.35, 1.16], "Ge92": [1.73, 2.29, -0.92], "Ge81": [0.52, -2.04, -2.78], "O147": [0.04, 1.49, 3.3], "Ge88": [-2.42, 0.97, -2.69], "Ge84": [3.09, 0.93, -2.57], "Ge97": [3.47, 3.62, 0.23]}, "end, those over 0.1 Å from the start": {"H195": [-0.17, -0.58, 0.19], "H194": [-0.62, -1.14, 0.45], "O145": [0.81, 1.27, 0.29], "Ge91": [-1.29, -0.84, -1.65], "Ge126": [-0.27, 1.85, 1.57], "O156": [-1.89, 1.35, 1.09], "Ge92": [1.73, 2.3, -0.92], "O165": [-2.44, -1.93, -0.96], "O148": [-0.05, -2.37, 2.32], "O147": [0.01, 1.43, 3.23], "Ge88": [-2.46, 1.02, -2.71], "O144": [2.69, -1.95, 2.08], "O187": [-2.84, -2.13, 1.97], "Ge84": [3.08, 0.96, -2.57], "O137": [-1.64, -0.73, 3.95], "Ge97": [3.48, 3.62, 0.22]}}, "other_routes_in_r²SCAN": ["Its top lies 0.03 eV over the given one's.", "Its top lies 0.05 eV over the given one's."], "run_times": ["r²SCAN relaxation in our DFT code (193 atoms): 119 s on 16 vCPUs (AMD EPYC).", "r²SCAN single point with a search for lower states in our DFT code, 5 runs (192 to 194 atoms): 159 to 641 s each on 16 vCPUs (AMD EPYC, Intel Xeon).", "sketches of the reaction's routes from a model of springs: 3 s on 2 vCPUs (AMD EPYC).", "searches for saddles and their ends with a learned potential, and not DFT (194 atoms): 17 s on one shared H100.", "r²SCAN single point in our DFT code, 4 runs (194 atoms): 48 to 179 s each on 16 vCPUs (AMD EPYC).", "r²SCAN relaxation of a reaction's end in our DFT code, 9 runs (192 to 194 atoms): 128 to 350 s each on 16 vCPUs (AMD EPYC, Intel Xeon).", "r²SCAN elastic band in our DFT code, 3 runs (194 atoms): 575 to 828 s each on 32 vCPUs (AMD EPYC).", "HSE06 relaxation in our DFT code (193 atoms): 317 s on 32 vCPUs (AMD EPYC).", "HSE06 single point with a search for lower states in our DFT code, 2 runs (192 to 193 atoms): 48 to 64 s each on one H200.", "HSE06 relaxation of a reaction's end in our DFT code, 2 runs (194 atoms): 451 to 677 s each on 32 vCPUs (AMD EPYC 9755, Intel Xeon).", "HSE06 elastic band in our DFT code (194 atoms): 6,144 s on 32 vCPUs (AMD EPYC 9755).", "HSE06 single point with a search for lower states in our DFT code, 3 runs (194 atoms): 1,110 to 1,598 s each on 32 vCPUs (Intel Xeon).", "HSE06 relaxation of a reaction's end in our DFT code (192 atoms): 31 s on one H200.", "HISS single point with a search for lower states in our DFT code, 2 runs (194 atoms): 1,277 to 1,481 s each on 32 vCPUs (AMD EPYC, Intel Xeon).", "HISS single point with a search for lower states in our DFT code, 2 runs (192 to 193 atoms): 60 to 76 s each on one H200.", "HISS single point with a search for lower states in our DFT code (194 atoms): 56 s on one H100.", "r²SCAN displacements of hydrogen in our DFT code, 3 runs (194 atoms): 361 to 1,020 s each on 16 vCPUs (AMD EPYC, Intel Xeon)."]}